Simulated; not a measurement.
{"formula": "Hg2MoO4", "space_group": "P2_1/c", "property": "effective masses", "method": {"name": "r²SCAN+rVV10 without spin–orbit coupling or phonons, as the bare bands' conductivity masses, averaged over each edge's carriers at 300 K", "program": "The DFT code and BoltzTraP2 26.3.1", "known_error": "In our tests against HSE06 with spin–orbit coupling, r²SCAN's mean masses were 8% off for the electrons of 12 semiconductors and 13% off for the holes of nine, which were mostly too light."}, "notes": ["A carrier's mass is the harmonic mean over directions.", "The distance to the next band is the least at one k-point, among the states within 0.1 eV of the edge.", "Coordinates of k are in the reciprocal axes of the conventional cell.", "The remaining notes are on the crystal's structure and ground state.", "The gap in r²SCAN+rVV10 is typically 20 to 30% too narrow, by our tests."], "structure": {"cell": {"a": 5.149, "b": 8.934, "c": 10.768, "beta": 101.25}, "sites": [["Hg", "4e", 0.0595, 0.2091, 0.4193], ["Hg", "4e", 0.157, 0.6201, 0.4404], ["Mo", "4e", 0.4712, 0.5472, 0.7825], ["O", "4e", 0.1971, 0.0804, 0.2753], ["O", "4e", 0.2841, 0.0105, 0.5848], ["O", "4e", 0.3547, 0.7299, 0.7938], ["O", "4e", 0.3963, 0.0435, 0.8597]], "relaxed_in": "r²SCAN+rVV10", "starting_structure": "a calculated one from the Materials Project"}, "values": {"electron_mass_mₑ": 1.4, "electron_masses_by_direction_mₑ": {"at 13° from [10−1]": 0.62, "along b": 3.0, "at 26° from [101]": 6.3}, "electron_mass_within_layers_mₑ": 1.0, "electron_density_of_states_mass_mₑ": 4.8, "effective_density_of_conduction_states_at_300_K_per_cm3": 2.6e+20, "conduction_bottom_at": "zone-boundary point k = (0.5, 0, 0)", "distance_to_the_next_conduction_band_eV": 0.0, "hole_mass_mₑ": 0.96, "hole_masses_by_direction_mₑ": {"along a": 0.57, "along b": 0.96, "normal to the ab plane": 3.1}, "hole_mass_within_layers_mₑ": 0.91, "hole_density_of_states_mass_mₑ": 1.1, "effective_density_of_valence_states_at_300_K_per_cm3": 3e+19, "valence_top_at": "zone-boundary point k = (0.5, 0, 0)", "distance_to_the_next_valence_band_eV": 0.02}, "ground_state": {"method": "r²SCAN+rVV10", "program": "dft", "energy_above_hull_meV_per_atom": 20, "magnetic_order": "none"}, "notes_on_the_results": {"notes": ["The remaining notes are on the crystal's structure and ground state.", "The crystal lies 20 meV per atom above another structure of this formula, one from the Materials Project in space group C2/c."]}, "run_times": {"this_property": ["r²SCAN+rVV10 single point with band energies, 6 runs (28 atoms, 24 k-points): from 23 s (bands at 254 k-points) to 1.7 min (bands at 320 k-points) on 16 vCPUs, summing to 4.9 min.", "BoltzTraP2, band interpolation and Boltzmann transport (28 atoms, 6 bands, 777 irreducible k-points): 20 s on 4 vCPUs (AMD EPYC).", "Together these used 80 vCPU-minutes."]}}